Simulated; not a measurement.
{"formula": "Rh2GaAl", "space_group": "P4/mmm", "property": "Bader charges", "method": {"name": "r²SCAN, with Bader's analysis of the density", "program": "our DFT code", "known_error": "In our tests on over 100 crystals, our DFT code's and VASP's mean charges of an element differed by 0.01 e in the median, and by about 0.3 e at most, in perchlorates, where our DFT code's match a calculation with all the electrons."}, "notes": ["A Bader charge is not an oxidation state: in a salt it's usually smaller, and in an alloy it also counts how the atoms share the space.", "Our own script averages the atoms' charges, and gives any maximum of the density on a bond between two like atoms of a non-metal or metalloid to those atoms.", "Electrons between the atoms, as in an electride, count as an atom's unless the density has a maximum there."], "structure": {"cell": {"a": 2.991, "c": 5.972}, "sites": [["Rh", "2g", 0, 0, 0.2511], ["Ga", "1c", 0.5, 0.5, 0], ["Al", "1d", 0.5, 0.5, 0.5]], "relaxed_in": "r²SCAN", "starting_structure": "a calculated one from the Alexandria database"}, "values": {"mean_charges_e": {"Rh": -1.37, "Ga": 0.65, "Al": 2.09}, "mean_basin_volumes_Å3": {"Rh": 18.8, "Ga": 10.8, "Al": 5.0}}, "ground_state": {"method": "r²SCAN", "program": "our DFT code", "energy_above_hull_meV_per_atom": 0, "magnetic_order": "none"}, "run_times": {"this_property": ["Our DFT code, r²SCAN single point with Bader charges (4 atoms, 3,872 k-points): 15 s on 4 vCPUs (AMD EPYC)."]}}